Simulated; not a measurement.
{"formula": "SnRuTe", "space_group": "P2_1/c", "property": "Mössbauer parameters", "of": {"nucleus": "119Sn"}, "method": {"name": "r²SCAN", "program": "dft", "known_error": "In our tests its isomer shifts missed 27 measured ones by 0.12 mm/s on average, and its splittings were typically a quarter off, and too large for tin(II)."}, "notes": ["The parameters are for atoms at rest. Velocities are for the γ ray of 23.87 keV. The splitting has the sign of eQVzz, for the excited level's tabulated quadrupole moment Q of −132 mb (Stone, IAEA, INDC(NDS)-0833, 2021).", "The isomer shift is against CaSnO₃ or SnO₂, from the density at the nucleus by a straight line that is fitted to the measured shifts of 27 sites. How well it ranks similar crystals hasn't been tested.", "Spin–orbit coupling is left out, which can move the gradients at and beside Sn and Te. In our tests it moved some heavy elements' by next to nothing, and Bi's in Bi₂Se₃ by over half."], "caution": "The crystal's structure or ground state is in some doubt; see the notes after the results.", "values": {"sites": {"Sn": {"isomer_shift_mm_per_s": 2.2, "quadrupole_splitting_mm_per_s": 2.8, "Vzz_1e21_V_per_m2": -33.7, "asymmetry": 0.14, "Vzz_axis": "at 15° to its shortest bond (to Ru)"}}}, "structure": {"cell": {"a": 6.459, "b": 6.762, "c": 6.815, "beta": 118.01}, "sites": [["Sn", "4e", 0.1508, 0.162, 0.2991], ["Ru", "4e", 0.262, 0.5064, 0.5023], ["Te", "4e", 0.3403, 0.6281, 0.1752]], "relaxed_in": "r²SCAN", "starting_structure": "a calculated one from the Alexandria database"}, "ground_state": {"method": "r²SCAN", "program": "dft", "energy_above_hull_meV_per_atom": 21, "magnetic_order": "none"}, "notes_on_the_results": {"notes": ["By Löwdin's projections, Sn's valence shell holds 1.53 s and 2.46 p electrons, of which the p orbital along the axis of Vzz holds 1.03 electrons, and the two across it 0.72 each on average. These counts move charge from anions to cations, so they compare only between sites with like neighbours, and to about 0.03 electron. In our tests such counts followed large changes of a gradient, but not always those of about 10%. In a few test crystals an s electron was worth about +3.6 mm/s of shift, and a p electron −0.4.", "The remaining notes are on the crystal's structure and ground state.", "In r²SCAN, a gap as narrow as this crystal's is often half the real one, or less."]}, "run_times": {"this_property": ["r²SCAN single point with electric field gradients (12 atoms, 144 k-points): 24 s on 4 vCPUs (AMD EPYC).", "r²SCAN single point (12 atoms, 144 k-points): 33 s on 4 vCPUs (AMD EPYC).", "Together these used 3.8 vCPU-minutes."]}}